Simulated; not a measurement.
{"formula": "Zr6ON5", "space_group": "C2/m", "property": "electric field gradients and quadrupole couplings", "method": {"name": "r²SCAN", "program": "dft", "known_error": "In our tests on 74 crystals, 83 quadrupole couplings of various elements lay typically 10% from the measured ones, and within 25% four times in five, though small ones can be far off."}, "notes": ["The gradients are for atoms at rest. Vzz is the tensor's principal value of largest size. A coupling is the size of eQVzz/h, for the isotope's tabulated quadrupole moment Q (Stone, IAEA, INDC(NDS)-0833, 2021). A site's number counts its element's sites in the structure's order."], "caution": "Some of these results are doubtful; see the notes after them.", "structure": {"cell": {"a": 5.622, "b": 9.742, "c": 5.618, "beta": 109.52}, "sites": [["Zr", "4i", 0.258, 0, 0.7385], ["Zr", "8j", 0.2423, 0.3276, 0.7437], ["O", "2a", 0, 0, 0], ["N", "2d", 0, 0.5, 0.5], ["N", "4g", 0, 0.3348, 0], ["N", "4h", 0, 0.1641, 0.5]], "relaxed_in": "r²SCAN", "starting_structure": "a calculated one from the Alexandria database"}, "values": {"sites": {"Zr1": {"Vzz_1e21_V_per_m2": 5.74, "asymmetry": 0.01, "isotope": "91Zr", "quadrupole_coupling_size_MHz": 24.4, "highest_NQR_line_MHz": 7.33}, "Zr2": {"Vzz_1e21_V_per_m2": 5.26, "asymmetry": 0.07, "isotope": "91Zr", "quadrupole_coupling_size_MHz": 22.4, "highest_NQR_line_MHz": 6.7}, "O": {"Vzz_1e21_V_per_m2": -0.29, "asymmetry": 0.89, "isotope": "17O", "quadrupole_coupling_size_MHz": 0.181, "highest_NQR_line_MHz": 0.049}, "N1": {"Vzz_1e21_V_per_m2": -1.07, "asymmetry": 0.49, "Vzz_axis": "towards a neighbouring Zr", "isotope": "14N", "quadrupole_coupling_size_MHz": 0.531, "highest_NQR_line_MHz": 0.463}, "N2": {"Vzz_1e21_V_per_m2": -0.34, "asymmetry": 0.18, "Vzz_axis": "at 53° to its shortest bond (to Zr)", "isotope": "14N", "quadrupole_coupling_size_MHz": 0.17, "highest_NQR_line_MHz": 0.135}, "N3": {"Vzz_1e21_V_per_m2": 0.67, "asymmetry": 0.07, "Vzz_axis": "at 79° to its shortest bond (to Zr)", "isotope": "14N", "quadrupole_coupling_size_MHz": 0.33, "highest_NQR_line_MHz": 0.253}}}, "ground_state": {"method": "r²SCAN", "program": "dft", "energy_above_hull_meV_per_atom": 53, "magnetic_order": "none"}, "notes_on_the_results": {"notes": ["By Löwdin's projections, N1's p orbital along the axis of Vzz holds 1.43 electrons, and the two across it 1.41 each on average; N2's p orbital along the axis of Vzz holds 1.43 electrons, and the two across it 1.42 each on average; N3's p orbital along the axis of Vzz holds 1.41 electrons, and the two across it 1.42 each on average. These counts move charge from anions to cations, so they compare only between sites with like neighbours, and to about 0.03 electron. In our tests an imbalance of under 0.2 electron followed the gradient poorly.", "At Zr1, Zr2 and O, a coarser mesh of k-points may change the gradient by up to a quarter, or by 0.04 × 10²¹ V/m² where it is small.", "Where the asymmetry is near 1, Vzz's sign and axis say little."]}, "run_times": {"this_property": ["r²SCAN single point with electric field gradients, 2 runs (12 atoms): 10 s (600 k-points) and 15 s (1,440 k-points) on 16 vCPUs (AMD EPYC).", "r²SCAN single point (12 atoms, 600 k-points): 11 s on 16 vCPUs (AMD EPYC).", "Together these used 9.6 vCPU-minutes."]}}